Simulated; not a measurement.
{"formula": "C12H9ClN4O3", "space_group": "Cc", "property": "orbital make-up of the electronic states", "method": {"name": "r²SCAN+rVV10, with Löwdin's projections of the states", "program": "our DFT code", "known_error": "In our tests on 61 crystals, our DFT code and VASP agreed within 0.05 eV on a centre and 1 point on a share nine times in ten, but another choice of orbitals often changes a share by 10 to 60% of itself, and typically moves a centre by 0.1 eV, or by 0.3 for an early metal's d and 0.7 for a metal's p."}, "notes": ["Our DFT code projects the states on free atoms' orbitals, made orthogonal by Löwdin's method, and our own script averages over energy, so counts and shares are approximate.", "A shell's centre is the mean energy of the middle 80% of its filled states, over all its element's atoms, and its marks are the means around their 10% and 90% points. Its count includes its share of the bonds, so a formally empty shell has one too.", "Energies are from the valence-band top, and states are counted down to −12 eV. A shell may have gaps between its marks, so its centre is a mean and needn't be a level. Weight in a distant band can pull a mark far out, and the centre too.", "The shares of the highest filled and the lowest empty state are means over any states that are degenerate with them. Those within 0.3 eV can differ, since a flatter band nearby can outweigh that state.", "The rest of the states lies in shells that aren't named, such as most elements' outer s, or in no orbital, as between the atoms.", "The remaining notes are on the crystal's structure and ground state.", "In a crystal of molecules, the gap in r²SCAN+rVV10 was typically 35 to 45% narrower than by G₀W₀ in our tests."], "caution": "Some of these results are doubtful; see the notes after them.", "values": {"filled_shells": {"C 2p": {"electrons_per_atom": 2.7, "centre_eV": -5.37, "lower_mark_eV": -10.0, "upper_mark_eV": -1.5}, "H 1s": {"electrons_per_atom": 0.6, "centre_eV": -6.58, "lower_mark_eV": -10.5, "upper_mark_eV": -3.5}, "O 2p": {"electrons_per_atom": 4.5, "centre_eV": -3.65, "lower_mark_eV": -8.3, "upper_mark_eV": -1.4}, "N 2p": {"electrons_per_atom": 3.1, "centre_eV": -5.76, "lower_mark_eV": -10.2, "upper_mark_eV": -1.3}, "Cl 3p": {"electrons_per_atom": 5.1, "centre_eV": -3.48, "lower_mark_eV": -6.8, "upper_mark_eV": -1.6}}, "shares_within_0.3_eV_of_the_valence_band_top_percent": {"C 2p": 52, "N 2p": 33, "O 2p": 11, "H 1s": 1, "the rest": 3}, "shares_within_0.3_eV_of_the_conduction_band_bottom_percent": {"O 2p": 39, "N 2p": 31, "C 2p": 27, "the rest": 3}, "shares_of_the_highest_filled_state_percent": {"C 2p": 54, "N 2p": 31, "O 2p": 11, "H 1s": 1, "the rest": 2}, "shares_of_the_lowest_empty_state_percent": {"O 2p": 37, "N 2p": 30, "C 2p": 29, "the rest": 4}}, "structure": {"cell": {"a": 4.529, "b": 24.606, "c": 11.122, "beta": 95.46}, "sites": [["C", "4a", 0, 0.0011, 0], ["C", "4a", 0.0257, 0.271, 0.9328], ["C", "4a", 0.0298, 0.0555, 0.0344], ["C", "4a", 0.0501, 0.256, 0.7181], ["C", "4a", 0.1898, 0.0888, 0.9626], ["C", "4a", 0.2194, 0.3139, 0.9296], ["C", "4a", 0.2442, 0.2988, 0.7145], ["C", "4a", 0.275, 0.0124, 0.8403], ["C", "4a", 0.3121, 0.0674, 0.8635], ["C", "4a", 0.3329, 0.3283, 0.8203], ["C", "4a", 0.4102, 0.4221, 0.644], ["C", "4a", 0.4414, 0.2581, 0.3271], ["H", "4a", 0.2207, 0.1314, 0.9851], ["H", "4a", 0.2827, 0.337, 1.0109], ["H", "4a", 0.3276, 0.1066, 0.2018], ["H", "4a", 0.3256, 0.3103, 0.6299], ["H", "4a", 0.3751, 0.0069, 0.2663], ["H", "4a", 0.4362, 0.093, 0.8071], ["H", "4a", 0.4367, 0.2398, 0.5164], ["H", "4a", 0.4804, 0.2666, 0.137], ["H", "4a", 0.5395, 0.3993, 0.8849], ["O", "4a", 0.1437, 0.3148, 0.4266], ["O", "4a", 0.157, 0.4301, 0.6702], ["O", "4a", 0.1628, 0.3269, 0.2342], ["N", "4a", 0.0326, 0.1303, 0.3201], ["N", "4a", 0.1063, 0.1101, 0.2111], ["N", "4a", 0.1201, 0.0202, 0.4075], ["N", "4a", 0.238, 0.3024, 0.3292], ["Cl", "4a", 0.3085, 0.4551, 0.0831]], "relaxed_in": "r²SCAN+rVV10", "starting_structure": "a measured one from the Crystallography Open Database"}, "ground_state": {"method": "r²SCAN+rVV10", "program": "our DFT code", "energy_above_hull_meV_per_atom": 389, "magnetic_order": "none"}, "notes_on_the_results": {"notes": ["What a shell has below the lowest energy that is counted, as in the 2s bands of N, O and F, is left out, so its count can be short. That limit may run through a band here, so the marks and centres of C 2p, H 1s and N 2p may depend on it."]}, "run_times": {"this_property": ["Our DFT code, r²SCAN+rVV10 single point with density of states (58 atoms, 108 k-points, 845-point k-mesh for the density of states): 12 min on 16 vCPUs (Intel Xeon)."]}}